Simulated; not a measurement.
{"formula": "Ca3BiP", "space_group": "P2_1/m", "property": "band gap", "method": {"name": "HSE06, without phonons or spin–orbit coupling, but for the values that name the coupling", "program": "dft", "known_error": "In our tests on 27 semiconductors to which it gave under 1 eV, HSE06 missed the measured gap by 0.2 eV on average."}, "notes": ["The change that spin–orbit coupling makes to the gap is from HSE06 made self-consistent with it.", "In our tests on 16 gaps under 4 eV, HSE06 with the coupling was 0.2 eV narrower than measured on average, and it can be 1 eV narrower in an ionic crystal.", "Coordinates of k are in the reciprocal axes of the conventional cell."], "caution": "The crystal's structure or ground state is in some doubt; see the notes after the results.", "structure": {"cell": {"a": 8.466, "b": 4.387, "c": 8.54, "beta": 95.94}, "sites": [["Ca", "2e", 0.0724, 0.25, 0.3338], ["Ca", "2e", 0.3119, 0.25, 0.9625], ["Ca", "2e", 0.6352, 0.25, 0.3824], ["Bi", "2e", 0.6426, 0.25, 0.7721], ["P", "2e", 0.1517, 0.25, 0.6655]], "relaxed_in": "r²SCAN+rVV10", "starting_structure": "a calculated one from the Alexandria database"}, "values": {"band_gap_eV": 0.78, "gap_type": "indirect, but nearly direct", "valence_top_at": "zone-boundary point k = (0, 0, 0.5)", "conduction_bottom_at": "Γ", "least_direct_gap_eV": 0.81, "least_direct_gap_at": "Γ", "band_gap_with_spin_orbit_eV": 0.67, "gap_type_with_spin_orbit": "direct, or nearly so", "least_direct_gap_with_spin_orbit_eV": 0.67}, "ground_state": {"method": "r²SCAN+rVV10", "program": "dft", "energy_above_hull_meV_per_atom": 75, "band_gap_eV": 0.63, "band_gap_with_spin_orbit_eV": 0.54, "magnetic_order": "none"}, "notes_on_the_results": {"notes": ["The coupling changes the ground state's gap by at most a third, and on average narrows its direct gaps by under a third of the least one, so the bands are taken not to be inverted by it.", "The remaining notes are on the crystal's structure and ground state.", "The crystal lies 75 meV per atom above another structure of this formula, one from OQMD in space group Pnma."]}, "run_times": {"this_property": ["HSE06 single point with band energies, 3 runs (10 atoms): from 17 s (18 k-points, bands at 4 k-points) to 51 s (54 k-points, bands at 5 k-points) on 16 vCPUs (Intel Xeon), summing to 96 s.", "HSE06+SOC single point with band energies (10 atoms, 30 k-points, bands at 1 k-point): 2.2 min on 16 vCPUs (Intel Xeon).", "Together these used 61 vCPU-minutes."]}}